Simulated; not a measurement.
{"formula": "Mg6CrS8", "space_group": "Fm-3m", "property": "orbital make-up of the electronic states", "method": {"name": "r²SCAN, with Löwdin's projections of the states", "program": "our DFT code", "known_error": "In our tests on 61 crystals, our DFT code and VASP agreed within 0.05 eV on a centre and 1 point on a share nine times in ten, but another choice of orbitals often changes a share by 10 to 60% of itself, and typically moves a centre by 0.1 eV, or by 0.3 for an early metal's d and 0.7 for a metal's p."}, "notes": ["Our DFT code projects the states on free atoms' orbitals, made orthogonal by Löwdin's method, and our own script averages over energy, so counts and shares are approximate.", "A shell's centre is the mean energy of the middle 80% of its filled states, over all its element's atoms, and its marks are the means around their 10% and 90% points. Its count includes its share of the bonds, so a formally empty shell has one too.", "Energies are from the Fermi level, and states are counted down to −17 eV. A shell may have gaps between its marks, so its centre is a mean and needn't be a level. Weight in a distant band can pull a mark far out, and the centre too.", "Densities of states are of both spins, and are converged to about 5%, except beside narrow peaks and in dips. Those at the Fermi level are averaged over about 0.1 eV, so beside a steep edge they take in its tail.", "The rest of the states lies in shells that aren't named, such as most elements' outer s, or in no orbital, as between the atoms. Most metals' empty p shells aren't projected on, so their neighbours' counts and shares take in part of that weight.", "The remaining notes are on the crystal's structure and ground state.", "Without a U, r²SCAN can turn an insulating sulfide or selenide with moments into a metal, as r²SCAN did GaV₄S₈ in our tests, though most such metals had no gap in HSE06 either.", "r²SCAN can give a metal moments that are too large, or that the real one lacks, and can choose the wrong order."], "caution": "The crystal's structure or ground state is in some doubt; see the notes after the results.", "structure": {"cell": {"a": 10.315}, "sites": [["Mg", "24d", 0, 0.25, 0.25], ["Cr", "4a", 0, 0, 0], ["S", "8c", 0.25, 0.25, 0.25], ["S", "24e", 0.2359, 0, 0]], "relaxed_in": "r²SCAN", "starting_structure": "a calculated one from the Alexandria database"}, "values": {"filled_shells": {"Cr 3d": {"electrons_per_atom": 4.7, "centre_eV": -1.47, "lower_mark_eV": -4.8, "upper_mark_eV": -0.1}, "S 3p": {"electrons_per_atom": 5.2, "centre_eV": -2.07, "lower_mark_eV": -4.0, "upper_mark_eV": -0.5}}, "states_at_the_fermi_level_per_eV_per_atom": 0.68, "mean_states_per_eV_per_atom_in_ranges_from_the_fermi_level": {"−1.5 to 0 eV": 0.86, "−0.3 to 0 eV": 0.95, "0 to 0.3 eV": 0.23, "0 to 1.5 eV": 0.046}, "shares_at_the_fermi_level_percent": {"S 3p": 71, "Cr 3d": 26, "the rest": 2}, "states_at_the_fermi_level_per_eV_per_atom_of_its_element": {"Cr 3d": 2.67, "S 3p": 0.91}}, "ground_state": {"method": "r²SCAN", "program": "our DFT code", "energy_above_hull_meV_per_atom": 71, "magnetic_order": "ferromagnetic", "kind_of_order_is_decided_in_this_method": false}, "notes_on_the_results": {"notes": ["Within 1.5 eV of the Fermi level the density of states, per eV and atom and averaged over about 0.1 eV, is highest (1.13) at −1.20 eV. It stays above half of that from −2.88 to −0.58 eV, which reaches beyond those 1.5 eV. Within 1.5 eV of the Fermi level it is lowest (0.000) at +1.30 eV.", "The remaining notes are on the crystal's structure and ground state.", "The magnetic order is undecided, since the lowest states are too close to rank with confidence.", "The ground state's Fermi level lies about 0.2 eV below a gap of about 2.1 eV, with 1 hole between them for every 15 atoms."]}, "run_times": {"this_property": ["Our DFT code, r²SCAN single point with density of states (15 atoms, 6×6×6 k-mesh, 11×11×11 k-mesh for the density of states, spin-polarised): 27 s on 16 vCPUs (AMD EPYC)."]}}